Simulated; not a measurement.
{"material": "amorphous SiO₂/largely crystalline HfO₂ with an oxide layer of 75% V and 25% Sc", "family": "dipole layers between amorphous silica and largely crystalline hafnia", "design": {"dopant": "V", "codopant": "Sc", "share": 25}, "added_cations_1e14_per_cm2": {"Sc": 1.81, "V": 5.44}, "method": "Learned potentials made this structure. NEP89 quenched the two films, and PET-MAD relaxed them, and then, with every mass set to 25 u, melted the middle of the stack at 5000 K, held it at 3200 K for 4.5 ps, cooled it to 1400 K in 9 ps and then to 100 K, and relaxed it. r²SCAN at 500 eV (PAW, Γ point, dipole correction) then relaxed it for up to 12 steps, towards 0.12 eV/Å. Atoms tagged 0 stayed where the potentials put them, and those tagged 2 moved as one body. The undoped stacks' and crystalline oxides' values were calculated beforehand in the DFT code, with the same PAW files. A threshold shift is the vacuum step of a blank, which is the same stack with a layer of HfO₂, less this stack's.", "check_against_measurements": "This method missed its check: for six elements, differences between mean shifts were 0.32 V off, where 0.25 was allowed and predicting no change gives 0.44. That supports a large change's direction, and not its size. The other quantities are unchecked. Measured with Sc alone, in other stacks: −0.05 V for a whole film of its oxide, with fixed charge taken out (Adachi et al., ECS Transactions 11(4), 157, 2007). No measured shift was compared for V.", "limits": "There is no silicon channel, gate metal or fixed charge, and the layer was put at the interface by hand. The potentials have no explicit long-range electrostatics. PET-MAD's energies favour large dipoles more than r²SCAN's do, so it probably exaggerates differences between layers. The slab's free faces can set its gap. The melt's height is fixed by an assumed volume for each oxide, which the added thickness mostly repeats.", "note": "This is one small glass. Its step scatters from glass to glass by 0.6 to 1.2 V, depending on the layer, so only the mean of many is a prediction. A state's shares are as the DFT code divides it among the atoms, and another division would give other shares.", "zero_of_the_shifts": "The blank only adds HfO₂ to HfO₂, which should shift nothing, yet its vacuum step lies 0.26 ± 0.05 V from that of the stack with no layer, for an unknown cause. So the zero of these shifts is unsure by about that much, and those from the blank were mostly more negative than the measured ones. This layer's mean shift is negative from the blank and positive from the stack with no layer, so the calculation doesn't show which way it moves a threshold.", "threshold_shift_of_all_cells_V": {"mean": -0.127, "standard_error": 0.072, "cells": 121, "mean_from_the_stack_with_no_layer": 0.141}, "r2SCAN": {"vacuum_step_hafnia_less_silica_eV": 0.098, "slab_gap_eV": 1.473, "highest_filled_state_shares": {"O": 0.94, "Si": 0.0, "Hf": 0.05, "V": 0.0, "Sc": 0.0}, "lowest_empty_state_shares": {"O": 0.26, "Si": 0.0, "Hf": 0.02, "V": 0.72, "Sc": 0.0}, "threshold_shift_V": -1.8, "largest_force_left_eV_per_angstrom": 0.074, "dopants": {"Sc": {"effective_coordination_number": 3.92, "oxygen_bond_angstrom": 1.989, "share_of_its_oxygens_on_Si": 0.44, "share_of_its_oxygens_on_Hf": 0.11}, "V": {"effective_coordination_number": 3.85, "oxygen_bond_angstrom": 1.709, "share_of_its_oxygens_on_Si": 0.1, "share_of_its_oxygens_on_Hf": 0.57}}, "Si_O_Si_bridges": 43, "oxygens_on_one_Si": 10, "O_O_bonds": 0}, "structure_from_the_learned_potentials": {"cell_angstrom": [10.5, 10.5, 30.0], "elements": "O O O O O Si Si Si Si O Si Si O O O O O O O O Si Si O O Si Si O O O O Si O O Si Si O O Si O O Si Si Si Si O Si O O O O O O Si Si O O O Si O O O O O Si O O O O O Si O O Hf O Hf Hf Hf Hf O O O O O O O O O O O Hf O O O O O O O O O O O O O O Hf Hf Hf O O O O O Hf Hf Hf O O O O O Hf Hf Hf Hf Hf Hf O Hf O Hf Hf O O O O O Hf Hf O O Hf O O O O O V O O O O O O O Sc V O V O V O O V O Sc O O V O O", "tags": "01101001111001001110010101100011110000111111101110000111000000000011100122111121112121122122212112121221121221212121121212212222112211112122211211111111111111111111111111", "positions_angstrom": [[1.5, 6.109, 8.788], [0.179, 2.497, 11.396], [0.887, 10.298, 11.656], [9.453, 1.032, 5.462], [0.008, 7.773, 12.261], [4.208, 8.184, 6.467], [9.647, 2.476, 6.256], [9.496, 6.647, 11.622], [1.093, 8.718, 11.451], [3.86, 9.358, 10.704], [7.229, 4.246, 9.796], [3.072, 6.487, 8.655], [7.533, 4.379, 8.158], [9.314, 3.42, 13.4], [8.498, 3.562, 5.843], [2.8, 2.696, 7.781], [1.94, 1.382, 9.916], [1.026, 2.27, 16.092], [5.294, 7.443, 11.952], [9.347, 2.106, 7.82], [7.524, 4.675, 6.571], [9.663, 3.677, 11.877], [7.769, 8.031, 7.9], [10.307, 5.264, 12.029], [6.704, 9.218, 7.93], [0.291, 7.132, 9.08], [6.581, 5.63, 10.41], [3.265, 4.152, 5.696], [8.193, 6.123, 6.187], [9.105, 8.671, 5.66], [9.395, 4.289, 19.838], [9.898, 6.662, 17.27], [9.637, 0.631, 9.886], [6.716, 5.192, 14.709], [9.963, 10.041, 5.973], [0.976, 9.902, 5.454], [5.645, 8.907, 6.745], [2.952, 1.328, 8.645], [5.611, 0.718, 11.219], [4.534, 2.808, 12.485], [6.519, 6.343, 11.87], [3.898, 7.837, 11.23], [0.52, 1.091, 10.675], [5.842, 2.286, 11.61], [9.573, 6.652, 10.017], [2.338, 2.895, 6.224], [2.663, 8.993, 15.416], [3.658, 6.678, 10.144], [6.131, 3.094, 10.188], [3.351, 7.867, 7.82], [0.69, 3.065, 6.092], [9.98, 10.101, 7.595], [4.397, 5.188, 6.334], [5.022, 10.293, 10.072], [6.006, 9.206, 9.393], [6.354, 5.34, 13.114], [5.934, 4.643, 6.131], [2.359, 10.478, 6.069], [3.961, 5.355, 7.903], [3.424, 9.337, 5.647], [2.252, 0.192, 7.701], [2.692, 1.472, 5.474], [4.458, 0.77, 8.909], [8.807, 7.499, 6.793], [10.143, 7.243, 7.656], [4.354, 6.725, 5.72], [0.958, 8.407, 9.857], [8.598, 3.943, 10.65], [7.106, 2.345, 12.523], [9.003, 0.622, 8.377], [7.481, 0.161, 7.947], [2.438, 7.905, 12.062], [3.92, 5.023, 24.118], [5.07, 3.272, 24.542], [2.7, 1.759, 20.422], [2.63, 2.781, 17.118], [1.751, 0.322, 15.591], [10.285, 6.901, 19.242], [10.32, 3.282, 24.546], [1.516, 2.034, 18.689], [3.884, 3.574, 20.313], [1.478, 3.214, 20.989], [2.628, 3.28, 24.493], [0.422, 0.022, 17.195], [5.391, 5.024, 22.729], [8.775, 5.785, 19.939], [6.37, 6.78, 20.913], [5.39, 8.525, 22.726], [10.317, 10.281, 24.541], [4.608, 5.089, 17.064], [7.875, 10.279, 24.492], [7.917, 8.529, 22.535], [5.391, 1.527, 22.724], [8.089, 0.216, 13.902], [2.625, 10.277, 24.489], [8.147, 5.931, 15.064], [3.321, 0.952, 16.678], [2.669, 1.532, 22.534], [6.562, 3.32, 20.878], [2.668, 8.531, 22.529], [9.428, 0.946, 19.212], [5.067, 10.276, 24.539], [5.065, 6.774, 24.541], [4.809, 2.977, 17.399], [10.006, 2.141, 17.552], [1.256, 10.282, 23.016], [2.89, 8.145, 20.39], [7.918, 5.028, 22.537], [10.316, 6.778, 24.542], [9.376, 8.651, 19.514], [7.873, 6.782, 24.492], [4.637, 8.916, 19.999], [6.509, 3.276, 23.017], [7.958, 1.852, 20.401], [1.259, 3.282, 23.018], [3.641, 6.968, 16.983], [5.99, 0.207, 16.694], [7.92, 1.531, 22.536], [6.944, 10.415, 20.854], [7.877, 3.279, 24.494], [2.265, 4.873, 20.138], [3.918, 8.525, 24.115], [9.168, 8.529, 24.12], [5.485, 4.972, 20.383], [6.505, 6.776, 23.017], [9.171, 5.028, 24.121], [2.624, 6.781, 24.485], [3.923, 1.525, 24.117], [1.271, 6.691, 20.835], [0.314, 9.98, 19.117], [6.506, 10.277, 23.016], [0.14, 8.531, 22.73], [5.842, 5.282, 18.502], [6.532, 8.415, 18.069], [9.313, 3.242, 21.051], [1.52, 8.298, 18.899], [9.172, 1.531, 24.121], [6.556, 8.609, 20.125], [0.141, 1.534, 22.73], [2.669, 5.026, 22.532], [1.254, 6.78, 23.014], [3.757, 6.305, 20.251], [6.672, 1.611, 18.714], [0.139, 5.03, 22.728], [2.494, 1.548, 13.958], [9.715, 4.05, 16.466], [9.03, 10.341, 15.169], [0.462, 5.93, 14.871], [5.391, 8.508, 15.365], [2.225, 4.175, 12.981], [0.384, 4.773, 19.238], [8.01, 6.989, 12.097], [0.079, 10.077, 14.552], [5.562, 5.938, 15.546], [7.923, 2.386, 14.256], [3.754, 7.699, 15.476], [8.161, 9.013, 16.003], [6.5, 9.109, 16.54], [4.182, 1.023, 19.203], [3.25, 3.036, 13.708], [3.522, 3.692, 15.315], [8.837, 1.377, 16.039], [5.246, 1.402, 17.94], [6.747, 3.66, 15.154], [1.574, 6.018, 13.324], [1.669, 10.361, 20.681], [3.239, 6.641, 14.272], [9.66, 5.612, 15.937], [2.808, 4.622, 18.041], [8.729, 3.304, 18.699]]}, "structure_after_r2SCAN": {"cell_angstrom": [10.5, 10.5, 30.0], "elements": "O O O O O Si Si Si Si O Si Si O O O O O O O O Si Si O O Si Si O O O O Si O O Si Si O O Si O O Si Si Si Si O Si O O O O O O Si Si O O O Si O O O O O Si O O O O O Si O O Hf O Hf Hf Hf Hf O O O O O O O O O O O Hf O O O O O O O O O O O O O O Hf Hf Hf O O O O O Hf Hf Hf O O O O O Hf Hf Hf Hf Hf Hf O Hf O Hf Hf O O O O O Hf Hf O O Hf O O O O O V O O O O O O O Sc V O V O V O O V O Sc O O V O O", "tags": "01101001111001001110010101100011110000111111101110000111000000000011100122111121112121122122212112121221121221212121121212212222112211112122211211111111111111111111111111", "positions_angstrom": [[1.5, 6.109, 8.788], [0.165, 2.513, 11.344], [0.884, 10.308, 11.638], [9.453, 1.032, 5.462], [-0.033, 7.803, 12.235], [4.208, 8.184, 6.467], [9.647, 2.476, 6.256], [9.484, 6.654, 11.614], [1.071, 8.726, 11.447], [3.861, 9.344, 10.701], [7.221, 4.241, 9.788], [3.072, 6.487, 8.655], [7.533, 4.379, 8.158], [9.333, 3.4, 13.381], [8.498, 3.562, 5.843], [2.8, 2.696, 7.781], [1.937, 1.385, 9.906], [1.158, 2.122, 16.001], [5.284, 7.415, 11.945], [9.347, 2.106, 7.82], [7.524, 4.675, 6.571], [9.66, 3.684, 11.861], [7.769, 8.031, 7.9], [10.294, 5.271, 12.02], [6.704, 9.218, 7.93], [0.289, 7.131, 9.083], [6.553, 5.622, 10.376], [3.265, 4.152, 5.696], [8.193, 6.123, 6.187], [9.105, 8.671, 5.66], [9.46, 4.159, 19.702], [9.942, 6.551, 17.206], [9.631, 0.624, 9.882], [6.79, 5.101, 14.643], [9.963, 10.041, 5.973], [0.976, 9.902, 5.454], [5.645, 8.907, 6.745], [2.952, 1.328, 8.645], [5.634, 0.687, 11.201], [4.547, 2.789, 12.408], [6.513, 6.322, 11.845], [3.883, 7.827, 11.24], [0.515, 1.096, 10.663], [5.868, 2.255, 11.583], [9.574, 6.64, 10.009], [2.338, 2.895, 6.224], [2.873, 8.866, 15.243], [3.643, 6.675, 10.147], [6.15, 3.067, 10.162], [3.351, 7.867, 7.82], [0.69, 3.065, 6.092], [9.98, 10.101, 7.595], [4.397, 5.188, 6.334], [5.018, 10.277, 10.065], [5.997, 9.19, 9.381], [6.411, 5.272, 13.053], [5.934, 4.643, 6.131], [2.359, 10.478, 6.069], [3.961, 5.355, 7.903], [3.424, 9.337, 5.647], [2.252, 0.192, 7.701], [2.692, 1.472, 5.474], [4.458, 0.77, 8.909], [8.807, 7.499, 6.793], [10.143, 7.243, 7.656], [4.354, 6.725, 5.72], [0.951, 8.41, 9.85], [8.588, 3.961, 10.644], [7.137, 2.295, 12.488], [9.003, 0.622, 8.377], [7.481, 0.161, 7.947], [2.414, 7.908, 12.051], [3.972, 4.886, 24.018], [5.122, 3.135, 24.443], [2.777, 1.632, 20.354], [2.725, 2.623, 17.065], [1.893, 0.153, 15.516], [10.344, 6.79, 19.189], [10.372, 3.145, 24.447], [1.59, 1.884, 18.597], [3.949, 3.443, 20.227], [1.541, 3.071, 20.884], [2.68, 3.143, 24.394], [0.541, -0.129, 17.08], [5.443, 4.886, 22.629], [8.836, 5.652, 19.832], [6.427, 6.651, 20.813], [5.442, 8.388, 22.626], [10.369, 10.144, 24.442], [4.691, 4.95, 16.995], [7.927, 10.142, 24.392], [7.969, 8.392, 22.435], [5.444, 1.39, 22.624], [8.253, 0.123, 13.757], [2.678, 10.14, 24.389], [8.222, 5.839, 15.0], [3.444, 0.802, 16.596], [2.722, 1.395, 22.434], [6.621, 3.173, 20.764], [2.72, 8.394, 22.43], [9.499, 0.828, 19.081], [5.12, 10.138, 24.439], [5.117, 6.636, 24.442], [4.904, 2.846, 17.267], [10.108, 2.031, 17.451], [1.308, 10.145, 22.916], [2.959, 8.026, 20.296], [7.971, 4.891, 22.437], [10.368, 6.641, 24.443], [9.448, 8.543, 19.43], [7.926, 6.645, 24.392], [4.707, 8.778, 19.883], [6.561, 3.139, 22.917], [8.013, 1.712, 20.302], [1.311, 3.145, 22.918], [3.696, 6.828, 16.835], [6.102, 0.085, 16.571], [7.972, 1.394, 22.436], [6.999, 10.288, 20.741], [7.93, 3.142, 24.394], [2.329, 4.746, 20.061], [3.97, 8.388, 24.015], [9.221, 8.391, 24.02], [5.55, 4.844, 20.307], [6.557, 6.638, 22.918], [9.224, 4.891, 24.021], [2.676, 6.643, 24.385], [3.976, 1.388, 24.018], [1.327, 6.564, 20.742], [0.395, 9.862, 19.013], [6.559, 10.14, 22.917], [0.192, 8.394, 22.63], [5.912, 5.162, 18.421], [6.648, 8.306, 17.971], [9.374, 3.098, 20.905], [1.58, 8.167, 18.807], [9.224, 1.394, 24.021], [6.631, 8.477, 20.034], [0.194, 1.397, 22.631], [2.721, 4.888, 22.432], [1.306, 6.642, 22.914], [3.817, 6.179, 20.174], [6.752, 1.483, 18.586], [0.192, 4.892, 22.628], [2.57, 1.396, 13.854], [9.888, 3.964, 16.349], [9.176, 10.235, 15.038], [0.549, 5.948, 14.809], [5.561, 8.354, 15.265], [2.158, 4.04, 12.939], [0.46, 4.648, 19.136], [7.989, 6.997, 12.058], [0.226, 9.936, 14.442], [5.614, 5.829, 15.466], [7.987, 2.281, 14.211], [3.922, 7.528, 15.334], [8.31, 8.931, 15.902], [6.644, 8.992, 16.438], [4.256, 0.923, 19.092], [3.245, 2.926, 13.626], [3.563, 3.56, 15.204], [8.964, 1.266, 15.916], [5.323, 1.264, 17.82], [6.827, 3.573, 15.097], [1.646, 5.931, 13.265], [1.747, 10.227, 20.575], [3.381, 6.5, 14.095], [9.749, 5.535, 15.857], [2.904, 4.48, 17.956], [8.804, 3.202, 18.534]]}, "run_times": ["melt and quench of 2 cells with the learned potential PET-MAD, 64 runs (170 atoms): 3,135 to 6,532 s each on 4 vCPUs (AMD EPYC).", "r²SCAN relaxation, 127 runs (170 atoms): 95 to 1,466 s each on 16 vCPUs (AMD EPYC, Intel Xeon).", "HSE06 single point, 4 runs (170 atoms): 606 to 835 s each on 16 vCPUs (AMD EPYC)."]}